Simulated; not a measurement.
{"formula": "YCuZnAs2", "space_group": "P3m1", "property": "Bader charges", "method": {"name": "r²SCAN, with Bader's analysis of the density", "program": "our DFT code", "known_error": "In our tests on over 100 crystals, our DFT code's and VASP's mean charges of an element differed by 0.01 e in the median, and by about 0.3 e at most, in perchlorates, where our DFT code's match a calculation with all the electrons."}, "notes": ["A Bader charge is not an oxidation state: in a salt it's usually smaller, and in an alloy it also counts how the atoms share the space.", "Our own script averages the atoms' charges, and gives any maximum of the density on a bond between two like atoms of a non-metal or metalloid to those atoms."], "caution": "The crystal's structure or ground state is in some doubt; see the notes after the results.", "values": {"mean_charges_e": {"Y": 1.8, "Cu": 0.18, "Zn": 0.59, "As": -1.29}, "mean_basin_volumes_Å3": {"Y": 15.3, "Cu": 14.8, "Zn": 14.2, "As": 26.5}}, "structure": {"cell": {"a": 4.092, "c": 6.717}, "sites": [["Y", "1a", 0, 0, 0], ["Cu", "1b", "1/3", "2/3", 0.3427], ["Zn", "1c", "2/3", "1/3", 0.6059], ["As", "1b", "1/3", "2/3", 0.731], ["As", "1c", "2/3", "1/3", 0.2377]], "relaxed_in": "r²SCAN", "starting_structure": "a calculated one from the Materials Project"}, "ground_state": {"method": "r²SCAN", "program": "our DFT code", "energy_above_hull_meV_per_atom": 9, "magnetic_order": "none"}, "notes_on_the_results": {"notes": ["The remaining notes are on the crystal's structure and ground state.", "In r²SCAN, a gap as narrow as this crystal's is often half the real one, or less."]}, "run_times": {"this_property": ["Our DFT code, r²SCAN single point with Bader charges (5 atoms, 450 k-points): 14 s on 4 vCPUs (AMD EPYC)."]}}